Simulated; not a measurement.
{"formula": "Ca7Au3", "space_group": "P6_3mc", "property": "Mössbauer parameters", "of": {"nucleus": "197Au"}, "method": {"name": "r²SCAN", "program": "dft", "known_error": "Those of linear gold(I) were 11 to 38% too small, and those of square-planar gold(III) up to 1.9 mm/s off, most of all where the measured one is near zero."}, "notes": ["Spin–orbit coupling is left out, which can move the gradients at and beside Au. In our tests it moved some heavy elements' by next to nothing, and Bi's in Bi₂Se₃ by over half.", "The line was fitted to shifts from −1.47 to +2.45 mm/s, so one outside that range may be further off."], "values": {"sites": {"Au": {"isomer_shift_mm_per_s": null, "quadrupole_splitting_mm_per_s": 1.41, "Vzz_1e21_V_per_m2": 12.6, "asymmetry": 0.55, "Vzz_axis": "at 48° to its shortest bond (to Ca)"}}}, "structure": {"cell": {"a": 10.407, "c": 6.651}, "sites": [["Ca", "2b", "1/3", "2/3", 0], ["Ca", "6c", 0.1261, 0.8739, 0.21], ["Ca", "6c", 0.4592, 0.5408, 0.5161], ["Au", "6c", 0.1882, 0.8118, 0.7847]], "relaxed_in": "r²SCAN", "starting_structure": "a calculated one from the Open Quantum Materials Database"}, "ground_state": {"method": "r²SCAN", "program": "dft", "energy_above_hull_meV_per_atom": 2, "magnetic_order": "none"}, "notes_on_the_results": {"notes": ["The parameters are for atoms at rest. Velocities are for the γ ray of 77.3 keV. The splitting has the sign of eQVzz, for the ground level's tabulated quadrupole moment Q of +547 mb (Stone, IAEA, INDC(NDS)-0833, 2021).", "At Au the isomer shift comes out as +7.35 mm/s.", "By Löwdin's projections in the DFT code, Au's d orbitals hold 9.69 electrons, and dxy + dx²−y² − (dxz + dyz)/2 − dz² is +0.01, with z along the axis of Vzz. These counts move charge from anions to cations, so they compare only between sites with like neighbours, and to about 0.03 electron. A positive imbalance makes Vzz more positive, but uneven p orbitals, which aren't counted, often outweigh it.", "The isomer shift is against a source in Pt, from the density at the nucleus by a straight line that is fitted to the measured shifts of 12 sites. It misses those by nearly a fifth of their range, so the shift isn't given as a value."]}, "run_times": {"this_property": ["r²SCAN single point with electric field gradients (20 atoms, 360 k-points): 4.4 min on 4 vCPUs (Intel Xeon).", "r²SCAN single point with electric field gradients on a coarser k-mesh as a check (20 atoms, 200 k-points): 3.5 min on 4 vCPUs (Intel Xeon).", "r²SCAN single point (20 atoms, 200 k-points): 55 s on 16 vCPUs (Intel Xeon).", "Together these used 46 vCPU-minutes."]}}